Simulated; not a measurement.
{"material": "RuAl on CdSe(0001)", "family": "semiconductors under one contact", "design": {"semiconductor": "CdSe", "face": "(0001)", "contact": "RuAl"}, "name": "RuAl on CdSe(0001)", "semiconductor": "CdSe", "semiconductor_face": "(0001)", "contact": "RuAl", "contact_structure": "CsCl type", "contact_space_group": "Pm-3m", "spin": "none, so any magnetic order is left out", "terminating_element": null, "segregated_element": null, "method": "Periodic cells of alternating semiconductor and contact, each with two interfaces and its own orientation of the contact, which takes the strain. The learned potential PET-MAD chose each cell's endings and arrangement. Our DFT code then relaxed all but the semiconductor's middle in r²SCAN (PAW, 480 eV). A barrier joins r²SCAN's Fermi level to the bulk's HSE06 band edges through the electrostatic potential in that middle, with spin–orbit coupling in the valence edge. It is the named face's, and the interface energy is the mean of that face's and the opposite one's. The interface energy is against the bulk semiconductor and the strained contact, whose strain energy is the learned potential's, at the chemical potentials given, which are in the middle of any range that is left free, and against the pure element for any added atoms. That with no reservoir has each cell at the potentials that favour it least, of those that the two crystals allow. A relaxation has settled once its forces are under 0.12 eV/Å and the next step promises under 0.03 eV, or once they are under 0.35 eV/Å and two steps have gained under 0.03 eV.", "check_against_measurements": {"summary": "The calculated electron barriers were compared with 84 published values, for cleanly laid metals and a few silicides on 16 semiconductors, and their difference between two semiconductors under one contact was 0.42 eV off (root mean square), or 0.38 eV without two partly finished cases. Diamond, SiC, GaN and ZnO were then set aside, as their barriers had been 0.6 to 1.2 eV off in separate checks of changing the contact, and on the other eleven it was 0.30 eV off, against 0.58 eV for predicting none, with barriers that were 0.16 eV too low on average, and nearly 0.4 eV on ZnS, ZnTe and CdTe. The difference between two contacts on one III–V crystal was worse than predicting none, and so was that between two nitrides or other such compounds on Si or Ge. On Ge, counting a later comparison, six of the seven contacts that were calculated under 0.35 eV measure 0.49 to 0.60. The ordered alloys, InAs, GaSb, AlSb, AlP, BP, BAs, BeTe, CdSe, the polar faces of CdS, compound contacts on any of these but Si and Ge, hole barriers, interface energies and the effect of changing the face are unchecked.", "properties": {"electron barrier": {"bar": "missed, with an error in a change of 0.42 eV, against a bar of 0.40 and 1.50 for predicting no change, once two partly finished cases are counted", "least_change_taken_as_resolved": "0.45 eV"}}, "failed": {"a barrier's change between two contacts on one III–V crystal": "an error in a change of 0.22 eV, against a bar of 0.40 and 0.17 for predicting no change", "a barrier's change between two nitrides or other such compounds on Si or Ge": "an error in a change of 0.36 eV, against a bar of 0.40 and 0.26 for predicting no change"}}, "notes": ["with one cell, the barrier is that of the arrangement found, and another search could give a different one", "on this polar face the barrier is rough, as the potential's slope in the semiconductor's middle is followed in a straight line to the face", "every interface is clean and at 0 K; the search lets the outer 3 to 4 Å of each crystal mix, which for a reactive metal can take up most or all of the contact, as that may be only 11 Å thick", "the search is short and can miss the lowest arrangement, and the barriers have no image lowering or band bending", "the k-mesh is shifted to leave out the zone's centre, so states at a band's very edge aren't sampled; a negative barrier means that the Fermi level lies in the band, and its size is rough", "VASP supplied the band edges' small steps from the k-mesh to the true extrema, and the spin–orbit shift", "the search could add or remove outer atoms, so the element that meets the contact needn't be the one that usually ends this face"], "caution": "Some of these results are doubtful; see the notes after them.", "electron_barrier_eV": -0.52, "hole_barrier_eV": 1.94, "hse06_band_gap_eV": 1.41, "interface_energy_J_per_m2": 0.82, "interface_energy_with_no_reservoir_J_per_m2": 1.9, "values_are": "means over the cells", "cells_without_a_result": 0, "barrier_standard_error_eV": 0.14, "barrier_standard_error_is": "from the 0.14 eV by which such a contact's cells usually scatter", "chemical_potentials_against_the_elements_eV": {"Cd": -0.76, "Se": -0.76, "Ru": -0.71, "Al": -0.71}, "cells": [{"contact_face": "(111)", "contact_strains_percent": [3.0, 3.0], "area_angstrom2": 49.1, "formula": "Al25Cd21Ru19Se24", "electron_barrier_eV": -0.52, "hole_barrier_eV": 1.94, "interface_energy_J_per_m2": 0.82, "rough_electron_barrier_at_the_opposite_face_eV": 0.01, "k_mesh": [4, 4, 1], "largest_force_eV_per_angstrom": 0.057, "relaxation_settled": true, "thickest_mixed_layer_angstrom": 0.0, "contact_atoms": 44, "contact_atoms_over_3.6_angstrom_from_the_semiconductors": 29, "structure_from_the_learned_potential": {"lattice_angstrom": [[0.0, 7.528, 0.0], [-6.519, -3.764, 0.0], [-2.374, -0.901, 38.481]], "species": ["Ru", "Ru", "Ru", "Al", "Al", "Al", "Al", "Ru", "Ru", "Al", "Al", "Al", "Se", "Cd", "Se", "Cd", "Cd", "Se", "Se", "Se", "Cd", "Cd", "Cd", "Se", "Se", "Se", "Cd", "Cd", "Cd", "Se", "Se", "Se", "Cd", "Cd", "Cd", "Se", "Se", "Se", "Cd", "Cd", "Cd", "Se", "Se", "Se", "Cd", "Cd", "Cd", "Se", "Se", "Se", "Cd", "Cd", "Cd", "Se", "Se", "Se", "Se", "Al", "Al", "Al", "Ru", "Ru", "Al", "Al", "Al", "Ru", "Ru", "Ru", "Al", "Al", "Al", "Ru", "Ru", "Ru", "Al", "Al", "Al", "Ru", "Ru", "Ru", "Al", "Al", "Al", "Ru", "Ru", "Ru", "Al", "Al", "Al"], "cartesian_positions_angstrom": [[-1.844, 0.93, -16.116], [-6.36, 0.726, -16.103], [-4.276, 4.721, -16.04], [-3.988, -0.308, -15.44], [-2.135, 3.476, -15.418], [-6.335, 3.197, -15.407], [-6.299, -1.623, -14.874], [-4.164, 1.978, -14.341], [-1.98, 5.988, -14.05], [-1.985, 1.011, -13.737], [-6.379, 0.973, -13.709], [-3.998, 4.526, -13.69], [-0.084, 2.351, -12.415], [-3.903, -0.235, -12.24], [-4.367, 2.914, -11.969], [-0.546, 7.009, -11.797], [-2.025, 4.459, -11.678], [-4.336, -0.005, -9.551], [-0.082, -0.006, -9.223], [-2.134, 3.829, -9.147], [-6.442, -1.228, -8.425], [-2.282, 6.358, -8.346], [-4.37, 2.473, -8.455], [-6.519, -1.255, -5.757], [-2.173, 6.273, -5.757], [-4.346, 2.509, -5.757], [-4.346, 0.0, -4.877], [0.0, 0.0, -4.877], [-2.173, 3.764, -4.877], [-4.346, 0.0, -2.212], [0.0, 0.0, -2.212], [-2.173, 3.764, -2.212], [-6.519, -1.255, -1.332], [-2.173, 6.273, -1.332], [-4.346, 2.509, -1.332], [-6.519, -1.255, 1.332], [-2.173, 6.273, 1.332], [-4.346, 2.509, 1.332], [-4.346, 0.0, 2.212], [0.0, 0.0, 2.212], [-2.173, 3.764, 2.212], [-4.346, 0.0, 4.877], [0.0, 0.0, 4.877], [-2.173, 3.764, 4.877], [-6.519, -1.255, 5.757], [-2.173, 6.273, 5.757], [-4.346, 2.509, 5.757], [-6.52, -1.222, 8.448], [-2.137, 6.243, 8.448], [-4.383, 2.479, 8.447], [-4.306, -0.033, 9.287], [-2.215, 3.73, 9.288], [-6.519, -3.725, 9.289], [-0.013, 4.991, 11.702], [-2.923, 3.312, 11.961], [-3.627, -0.454, 11.963], [-0.016, 0.821, 11.966], [-4.746, 2.254, 13.073], [-0.014, 2.933, 13.072], [-1.801, 6.02, 13.074], [-2.191, 1.224, 13.528], [-4.36, 4.984, 13.535], [-0.008, 0.056, 14.747], [-2.267, 3.696, 14.746], [-4.287, -0.081, 14.744], [-0.013, 2.517, 15.398], [-4.394, 2.461, 15.4], [-2.154, 6.224, 15.4], [-0.014, 4.986, 16.332], [-2.188, 1.224, 16.211], [-4.361, 4.988, 16.294], [-4.364, -0.025, 17.185], [-0.017, 7.489, 17.189], [-2.18, 3.734, 17.186], [-2.189, 6.22, 18.017], [-4.378, 2.491, 18.014], [0.006, 2.486, 18.01], [-0.014, 4.984, 18.906], [-2.188, 1.225, 18.739], [-4.357, 4.991, 18.887], [-4.353, -0.028, 19.732], [-0.02, 7.5, 19.741], [-2.192, 3.728, 19.735], [-2.171, 6.221, 20.582], [-4.397, 2.501, 20.576], [0.005, 2.48, 20.568], [-0.011, 4.98, 21.459], [-2.2, 1.229, 21.116], [-4.35, 4.996, 21.475]]}, "structure_relaxed_in_r2scan": {"lattice_angstrom": [[0.0, 7.528, 0.0], [-6.519, -3.764, 0.0], [-2.388, -0.875, 38.491]], "species": ["Ru", "Ru", "Ru", "Al", "Al", "Al", "Al", "Ru", "Ru", "Al", "Al", "Al", "Se", "Cd", "Se", "Cd", "Cd", "Se", "Se", "Se", "Cd", "Cd", "Cd", "Se", "Se", "Se", "Cd", "Cd", "Cd", "Se", "Se", "Se", "Cd", "Cd", "Cd", "Se", "Se", "Se", "Cd", "Cd", "Cd", "Se", "Se", "Se", "Cd", "Cd", "Cd", "Se", "Se", "Se", "Cd", "Cd", "Cd", "Se", "Se", "Se", "Se", "Al", "Al", "Al", "Ru", "Ru", "Al", "Al", "Al", "Ru", "Ru", "Ru", "Al", "Al", "Al", "Ru", "Ru", "Ru", "Al", "Al", "Al", "Ru", "Ru", "Ru", "Al", "Al", "Al", "Ru", "Ru", "Ru", "Al", "Al", "Al"], "cartesian_positions_angstrom": [[-1.829, 0.915, -16.138], [-6.359, 0.703, -16.118], [-4.281, 4.713, -16.05], [-3.973, -0.311, -15.472], [-2.143, 3.448, -15.438], [-6.326, 3.177, -15.416], [-6.293, -1.627, -14.889], [-4.163, 1.96, -14.351], [-1.98, 5.987, -14.054], [-1.977, 1.017, -13.762], [-6.368, 0.97, -13.722], [-3.974, 4.495, -13.706], [-0.089, 2.36, -12.406], [-3.925, -0.235, -12.306], [-4.414, 2.927, -11.971], [-0.579, 7.023, -11.792], [-2.039, 4.45, -11.686], [-4.33, 0.007, -9.54], [-0.087, 0.009, -9.184], [-2.13, 3.839, -9.131], [-6.433, -1.214, -8.445], [-2.288, 6.366, -8.354], [-4.37, 2.481, -8.489], [-6.519, -1.255, -5.757], [-2.173, 6.273, -5.757], [-4.346, 2.509, -5.757], [-4.346, 0.0, -4.877], [0.0, 0.0, -4.877], [-2.173, 3.764, -4.877], [-4.346, 0.0, -2.212], [0.0, 0.0, -2.212], [-2.173, 3.764, -2.212], [-6.519, -1.255, -1.332], [-2.173, 6.273, -1.332], [-4.346, 2.509, -1.332], [-6.519, -1.255, 1.332], [-2.173, 6.273, 1.332], [-4.346, 2.509, 1.332], [-4.346, 0.0, 2.212], [0.0, 0.0, 2.212], [-2.173, 3.764, 2.212], [-4.346, 0.0, 4.877], [0.0, 0.0, 4.877], [-2.173, 3.764, 4.877], [-6.519, -1.255, 5.757], [-2.173, 6.273, 5.757], [-4.346, 2.509, 5.757], [-6.522, -1.236, 8.422], [-2.148, 6.245, 8.42], [-4.373, 2.485, 8.423], [-4.325, -0.024, 9.301], [-2.193, 3.74, 9.309], [-6.52, -3.752, 9.305], [-0.02, 4.992, 11.71], [-2.933, 3.304, 11.952], [-3.617, -0.462, 11.942], [-0.011, 0.829, 11.951], [-4.746, 2.244, 13.087], [-0.005, 2.929, 13.085], [-1.808, 6.022, 13.089], [-2.176, 1.223, 13.529], [-4.349, 4.981, 13.541], [0.001, 0.048, 14.768], [-2.255, 3.694, 14.766], [-4.283, -0.085, 14.766], [-0.006, 2.508, 15.392], [-4.383, 2.462, 15.392], [-2.141, 6.211, 15.402], [-0.001, 4.985, 16.342], [-2.186, 1.223, 16.195], [-4.36, 4.986, 16.3], [-4.363, -0.016, 17.192], [-0.034, 7.494, 17.196], [-2.177, 3.728, 17.197], [-2.178, 6.207, 18.03], [-4.401, 2.497, 18.008], [0.018, 2.494, 18.003], [-0.013, 4.98, 18.901], [-2.202, 1.234, 18.716], [-4.357, 4.995, 18.876], [-4.352, -0.026, 19.739], [-0.032, 7.5, 19.749], [-2.193, 3.746, 19.745], [-2.175, 6.228, 20.601], [-4.404, 2.517, 20.577], [0.001, 2.485, 20.567], [-0.02, 4.982, 21.465], [-2.208, 1.243, 21.094], [-4.362, 5.006, 21.464]]}}], "notes_on_the_results": {"notes": ["in cell 1 the two interfaces together are rich in the semiconductor's anions, as the search could choose among a face's endings and add atoms; a real contact with fewer to draw on could have another barrier", "at electron barriers under 0.16 eV the Fermi level is inside r²SCAN's own conduction band, whose electrons may hold the barrier up", "the search could add or remove atoms at the chemical potentials given, as if from a reservoir, and the interface energy includes what that gained; had the two crystals been their only source, with pure elements left over, the same cells would give 1.90 J/m², or less if those elements reacted in turn", "the calculated gap is 0.2 to 0.4 eV narrower than the measured one"]}, "run_times": ["structure search with the learned potential PET-MAD (89 atoms): 595 s on 16 vCPUs (AMD EPYC).", "r²SCAN relaxation in our DFT code (89 atoms): 91 s on 16 vCPUs (AMD EPYC).", "r²SCAN single point in our DFT code (89 atoms): 567 s on 16 vCPUs (Intel Xeon)."]}